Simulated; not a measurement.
{"formula": "Ra2SrSe3", "space_group": "P-3m1", "property": "point defect", "of": {"defect": "Se vacancy", "site": ["Se", "2d", "1/3", "2/3", 0.8514]}, "method": {"name": "HSE06 supercell at one k-point, with the atoms held where r²SCAN+rVV10 left them after a search in PBEsol, and corrected for its size", "program": "VASP 6.6.1, with our DFT code for the band gap and the permittivities, and pydefect 0.10.1 for the correction", "known_error": "Seven anion vacancies' levels were 0.5 eV from measured ones on average."}, "notes": ["Charges from +2 to 0 were calculated, in a supercell of 54 atoms whose images lie 14.0 Å apart. There, at one mean-value k-point, away from Γ, VASP relaxed seven defect structures with PBEsol, and then, with r²SCAN+rVV10, the best at each charge that the defect held. A relaxation stops, often at its first step in the second functional, once it is predicted to gain under 4 meV more in the first or 8 meV in the second, and that gain is counted. One that runs out of steps may have up to 50 meV left. The size correction (after Kumagai and Oba) uses a static permittivity of 11.4 to 11.6 by axis. Of two sites it is on the one that is lowest at a charge of +2, by 0.03 eV in PBEsol. Its other charges were started only there, and on another site its levels may differ.", "The remaining notes are on the crystal's structure and ground state.", "Nearly all the compounds of Ra from which the hull is built are copies of like elements' compounds, so a missing competing phase is likelier than usual.", "The gap in r²SCAN+rVV10 is typically 20 to 30% too narrow, by our tests.", "With spin–orbit coupling a gap in r²SCAN+rVV10 is usually too narrow, so it needn't be nearer the real one than the gap without."], "caution": "Some of these results are doubtful; see the notes after them.", "values": {"host_band_gap_eV": 2.96, "stable_charges": [2, 1, 0], "further_charges_may_be_stable": true, "transition_levels": [{"charges": "+2/+1", "above_valence_band_eV": 1.69, "below_conduction_band_eV": 1.27}, {"charges": "+1/0", "above_valence_band_eV": 2.67, "below_conduction_band_eV": 0.29}]}, "structure": {"cell": {"a": 4.67, "c": 11.512}, "sites": [["Ra", "2d", "1/3", "2/3", 0.3243], ["Sr", "1a", 0, 0, 0], ["Se", "1b", 0, 0, 0.5], ["Se", "2d", "1/3", "2/3", 0.8514]], "relaxed_in": "r²SCAN+rVV10", "starting_structure": "a guess, made by putting other elements into another crystal's structure, with its cell estimated from like compounds, by learned potentials and a fit to DFT's volumes"}, "ground_state": {"method": "r²SCAN+rVV10", "program": "our DFT code", "energy_above_hull_meV_per_atom": 22, "magnetic_order": "none"}, "notes_on_the_results": {"notes": ["VASP then ran HSE06 on three of the defect's structures and on the perfect cell, with the atoms held. Those are the states that were stable in r²SCAN or might become so, and the hybrid hasn't tested any other charge. The valence-band top is the perfect cell's highest level, moved by r²SCAN's step from its k-point to the true top, and the gap of 3.0 eV is HSE06's by our DFT code. These values leave out spin–orbit coupling, which narrows the ground state's gap by 0.14 eV.", "As the Fermi level rises through the gap, the defect's charge goes from +2 to +1, then 0. (+2/+1) lies 1.69 eV above the valence-band top and 1.27 eV below the conduction-band bottom. (+1/0) lies 2.67 eV above the valence-band top and 0.29 eV below the conduction-band bottom. No negative state was found to be stable in the gap.", "Counting from the valence-band top, the study from r²SCAN+rVV10's energies, in the same gap, has (+2/+1) at 1.55 eV; (+1/0) at 2.69 eV.", "At a charge of +2, its 3 nearest Sr (at first 3.19 Å away) move about 0.3 Å outwards, and its 3 nearest Ra (at first 3.37 Å away) move about 0.2 Å outwards. At a charge of +1, with one unpaired electron and 66% of the atoms' spin on three Ra and three Sr, its 3 nearest Sr (at first 3.19 Å away) move about 0.15 Å outwards, and its 3 nearest Ra (at first 3.37 Å away) move about 0.05 Å outwards. At a charge of 0, its 3 nearest Sr (at first 3.19 Å away) move by under 0.05 Å on average, and its 3 nearest Ra (at first 3.37 Å away) move about 0.05 Å inwards.", "No run was made at a negative charge, since the search stops where PBEsol shows no level of the defect's own for more electrons, so such a state isn't ruled out.", "HSE06 often makes so wide a gap too narrow, by a few tenths of an eV or, in the widest, by over 2 eV, so levels may lie further from one edge or both than is given, and one just inside the true gap may be missed."]}, "run_times": {"this_property": ["Our DFT code, r²SCAN single point, 2 runs (6 atoms): 9 s (50 k-points) and 15 s (243 k-points) on 4 vCPUs (Intel Xeon).", "Our DFT code, r²SCAN single point with band energies, 3 runs (6 atoms): from 8 s (72 k-points, bands at 4 k-points) to 17 s (50 k-points, bands at 52 k-points) on 4 vCPUs (Intel Xeon), summing to 38 s.", "Our DFT code, HSE06 single point with band energies (6 atoms, 50 k-points, bands at 1 k-point): 1.7 min on 16 vCPUs (Intel Xeon).", "Our DFT code, r²SCAN DFPT Γ-point phonons, permittivity and Born charges with their ground state (6 atoms, 72 k-points, 72-point k-mesh for the field's response in a reduced basis, 400-point k-mesh for the sum of the electric susceptibility): 3.1 min on 16 vCPUs (Intel Xeon).", "pydefect, finite-size charge corrections, 9 runs: 2 to 3 s each on 4 vCPUs, summing to 20 s.", "Its runs, timed or not, include those on the perfect crystal, and the semilocal search for the defect's structures."]}}